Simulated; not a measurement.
{"formula": "CsKEu2I6", "space_group": "Amm2", "property": "refractive index and optical absorption", "method": {"name": "r²SCAN+rVV10 by independent particles, moved to HSE06's gap, without excitons, local fields, phonons or spin–orbit coupling", "program": "dft", "known_error": "We have no test on magnets, and in our tests on 54 other crystals with direct gaps over 1.2 eV, it missed the refractive index measured below the gap by 3% on average."}, "notes": ["Spin–orbit coupling, which is left out, narrows the band gap by an estimated 0.28 eV, and may move the onsets by as much.", "The onsets share the error of HSE06's gap. In our tests on three rock-salt chalcogenides of divalent europium, HSE06's gap was 1 to 1.5 eV narrower than the measured one, and we have no test on its other compounds.", "The remaining notes are on the crystal's structure and ground state.", "r²SCAN can make the volume of a compound of divalent Eu 5% too small.", "r²SCAN puts europium's filled 4f states too high, so the real gap may be much wider than r²SCAN's.", "With spin–orbit coupling a gap in r²SCAN+rVV10 is usually too narrow, so it needn't be nearer the real one than the gap without.", "r²SCAN+rVV10 can choose the wrong magnetic order, or give one to a crystal that really has none."], "caution": "Some of these results are doubtful; see the notes after them.", "values": {"refractive_index_at_long_wavelengths": 1.77, "electronic_permittivity": 3.14, "refractive_index_at_589_nm": 1.82, "refractive_index_at_589_nm_by_polarisation": {"along a": 1.82, "along b": 1.81, "along c": 1.81}, "birefringence_at_long_wavelengths": 0.011, "birefringence_at_589_nm": 0.014, "abbe_number": 23, "onset_of_direct_absorption_at_1_per_μm_eV": 3.41, "onset_above_band_gap_eV": 0.1, "onset_of_direct_absorption_at_10_per_μm_eV": 4.17, "direct_absorption_at_589_nm_per_μm": 0, "efficiency_of_an_ideal_solar_cell_0.5_μm_thick_by_direct_absorption_percent": 1.7}, "structure": {"cell": {"a": 6.379, "b": 12.17, "c": 12.205}, "sites": [["Cs", "2a", 0, 0, 0], ["K", "2a", 0, 0, 0.4458], ["Eu", "4e", 0.5, 0.2478, 0.7468], ["I", "2b", 0.5, 0, 0.1777], ["I", "2b", 0.5, 0, 0.8257], ["I", "4d", 0, 0.238, 0.2546], ["I", "4e", 0.5, 0.1701, 0.4971]], "relaxed_in": "r²SCAN+rVV10", "starting_structure": "a calculated one, made by putting other elements into a structure from the Materials Project or the Crystallography Open Database and relaxing it with the learned potential PET-OMat"}, "ground_state": {"method": "r²SCAN+rVV10", "program": "dft", "energy_above_hull_meV_per_atom": 53, "magnetic_order": "ferromagnetic", "kind_of_order_is_decided_in_this_method": false}, "notes_on_the_results": {"notes": ["Every transition is moved up by 2.06 eV, which makes the least direct gap 3.31 eV, as in HSE06. That is also its band gap.", "The transition across r²SCAN+rVV10's least direct gap, at Γ, is weak: its Kane energy 2|p|²/m is 0.11 eV, as a mean over polarisations (0.12 along a, 0.22 along b and 0.00 along c). That is summed over the 3 transitions within about 0.03 eV of the lowest. The first transition at that point whose mean Kane energy is 1 eV or more lies 3.04 eV higher.", "Some polarisation reaches 1 per μm at 3.38 eV, and at 3.50 eV all of them do, a spread of 0.12 eV. By axis, it is first reached at 3.39 eV along a, 3.38 eV along b and 3.50 eV along c.", "Up to 10 eV, the mean ε₂, smoothed by 0.1 eV, has peaks of 1.0 at 4.3 eV and 5.1 at 8.3 eV.", "The shift exceeds the gap that it corrects, so the strength of the absorption near the edge is uncertain. Where that absorption is strong, the index is uncertain too, even at long wavelengths. In a magnet one shift for all transitions is crude, and those within an ion's own shell, which colour many such crystals, are missing. If p, d or f levels of I form a band edge, spin–orbit coupling mixes them, which can brighten a weak or forbidden transition, though not one that parity forbids, and can shrink the spread between polarisations. r²SCAN+rVV10 misplaces the f levels of Eu, so the transitions from or to them are unreliable.", "The remaining notes are on the crystal's structure and ground state.", "The magnetic order is undecided, since the lowest states are too close to rank with confidence.", "The gap depends on the order: in r²SCAN+rVV10 and on the same k-points, another state, with opposed spins and no net moment, has a gap that is 0.20 eV wider."]}, "run_times": {"this_property": ["HSE06 single point (10 atoms, 16 k-points, spin-polarised): 22 s on 16 vCPUs (AMD EPYC).", "r²SCAN+rVV10 single point with independent-particle optics (10 atoms, 72 k-points, 36-point k-mesh for the optics, 186 bands, k·p interpolation between the k-points, spin-polarised): 2.2 min on 16 vCPUs (Intel Xeon).", "r²SCAN+rVV10 single point with independent-particle optics (10 atoms, 72 k-points, 1 k-point for the optics, 44 empty bands, spin-polarised): 1.8 min on 16 vCPUs (Intel Xeon).", "Together these used 70 vCPU-minutes."]}}